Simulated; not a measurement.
{"formula": "ScNbCo2Bi2", "space_group": "Pmn2_1", "property": "Seebeck coefficient against doping and temperature", "of": {"carriers": "electrons"}, "method": {"name": "Boltzmann equation at a constant relaxation time, on r²SCAN's bands with spin–orbit coupling", "program": "The DFT code and BoltzTraP2 26.3.1", "known_error": "In our tests on 18 doped crystals with gaps under 1 eV in r²SCAN, it missed 76 measured coefficients by 24 μV/K in the median, and nine in ten by under 100. Our checks add no k-points between the lines that a note describes, so a value can occasionally be off by several times what they show, above all where many bands cross near an edge, as in a supercell."}, "notes": ["In an intermetallic compound of a transition metal, HSE06 can make the gap far too wide.", "Each mass is that of one parabolic band with as many electrons and the same conductivity or Seebeck coefficient. Those are of the electrons alone, and count the undoped crystal's own among them.", "The values without an axis are for grains of all orientations side by side.", "While one sign of carrier conducts, the coefficient depends on how the relaxation time changes with energy, and not on its length. The second set of values has scattering in proportion to the density of states, which in doped crystals missed measurements by more, nearly always falling short, and sometimes had the wrong sign.", "Doping only moves the Fermi level in the static crystal's bands, which is crude at 10²¹ per cm³. Phonon drag and polarons are left out, and whether the crystal can be so doped or so heated isn't calculated.", "The remaining notes are on the crystal's structure and ground state.", "r²SCAN puts the magnetic metals Cr, Fe and Co too low in energy beside many of their compounds, so one that has been made can seem unstable, most of all where that element is among its competing phases."], "caution": "Some of these results are doubtful; see the notes after them.", "structure": {"cell": {"a": 4.323, "b": 8.624, "c": 6.109}, "sites": [["Sc", "2a", 0, 0.1251, 0], ["Nb", "2a", 0, 0.6251, 0.0271], ["Co", "2a", 0, 0.3864, 0.2817], ["Co", "2a", 0, 0.8574, 0.2451], ["Bi", "2a", 0, 0.1213, 0.5], ["Bi", "2a", 0, 0.6283, 0.5297]], "relaxed_in": "r²SCAN", "starting_structure": "a calculated one from the Open Quantum Materials Database"}, "values": {"net_doping_per_cm3": [1e+18, 1e+19, 1e+20, 1e+21], "seebeck_coefficient_microvolt_per_K": {"300 K": [-654, -456, -263, -101], "600 K": [-730, -546, -350, -163], "900 K": [-159, -508, -393, -200]}, "seebeck_coefficient_with_scattering_by_density_of_states_microvolt_per_K": {"300 K": [-588, -391, -202, -61], "600 K": [-651, -487, -292, -118], "900 K": [95, -380, -340, -156]}, "seebeck_coefficient_by_axis_microvolt_per_K": {"a": {"300 K": [-656, -458, -266, -108], "600 K": [-719, -550, -354, -165], "900 K": [83, -433, -392, -198]}, "b": {"300 K": [-654, -456, -264, -93], "600 K": [-733, -537, -339, -149], "900 K": [-458, -547, -378, -183]}, "c": {"300 K": [-652, -454, -260, -101], "600 K": [-738, -549, -352, -169], "900 K": [-340, -549, -401, -210]}}, "conductivity_over_relaxation_time_1e18_per_ohm_m_s": {"300 K": [0.015, 0.15, 1.5, 15], "600 K": [0.015, 0.15, 1.5, 14], "900 K": [0.073, 0.15, 1.3, 13]}, "conductivity_over_relaxation_time_by_axis_1e18_per_ohm_m_s": {"a": {"300 K": [0.014, 0.15, 1.5, 15], "600 K": [0.015, 0.15, 1.5, 14], "900 K": [0.1, 0.16, 1.3, 13]}, "b": {"300 K": [0.011, 0.11, 1.1, 11], "600 K": [0.011, 0.11, 1.1, 9.8], "900 K": [0.035, 0.099, 0.9, 8.3]}, "c": {"300 K": [0.02, 0.2, 2.0, 20], "600 K": [0.019, 0.19, 1.9, 18], "900 K": [0.08, 0.2, 1.8, 17]}}, "undoped_seebeck_coefficient_microvolt_per_K": {"600 K": 43, "900 K": -55}, "undoped_seebeck_coefficient_with_scattering_by_density_of_states_microvolt_per_K": {"600 K": 403, "900 K": 178}, "undoped_seebeck_coefficient_by_axis_microvolt_per_K": {"a": {"600 K": 365, "900 K": 182}, "b": {"600 K": -730, "900 K": -399}, "c": {"600 K": -192, "900 K": -255}}, "undoped_conductivity_over_relaxation_time_1e18_per_ohm_m_s": {"600 K": 0.0026, "900 K": 0.071}, "undoped_conductivity_over_relaxation_time_by_axis_1e18_per_ohm_m_s": {"a": {"600 K": 0.0042, "900 K": 0.11}, "b": {"600 K": 0.00095, "900 K": 0.031}, "c": {"600 K": 0.0027, "900 K": 0.075}}, "undoped_carriers_of_each_sign_per_cm3": {"600 K": 8e+16, "900 K": 2.8e+18}, "fermi_level_above_the_conduction_band_bottom_eV": {"300 K": [-0.12, -0.06, 0.0, 0.1], "600 K": [-0.31, -0.19, -0.07, 0.08], "900 K": [-0.43, -0.34, -0.16, 0.04]}, "conductivity_mass_in_electron_masses": {"300 K": [1.9, 1.8, 1.8, 1.8], "600 K": [1.9, 1.9, 1.9, 2.0], "900 K": [2.1, 2.1, 2.1, 2.2]}, "seebeck_mass_in_electron_masses": {"300 K": [3.5, 3.5, 3.5, 3.7], "600 K": [3.5, 3.5, 3.5, 3.5], "900 K": [3.3, 3.3, 3.3, 3.2]}, "highest_power_factor_over_relaxation_time_1e10_W_per_m_K2_s": {"300 K": 16, "600 K": 38, "900 K": 51}, "doping_at_that_power_factor_per_cm3": {"300 K": 6e+20, "600 K": 1e+21, "900 K": 1e+21}, "seebeck_coefficient_at_that_power_factor_microvolt_per_K": {"300 K": -129, "600 K": -163, "900 K": -200}, "gap_of_these_bands_eV": 0.85}, "ground_state": {"method": "r²SCAN", "program": "dft", "energy_above_hull_meV_per_atom": 57, "magnetic_order": "none"}, "notes_on_the_results": {"notes": ["The undoped crystal's own electrons and holes change the coefficient by 10 μV/K or more up to 10¹⁸ per cm³ at 600 K and up to 10¹⁹ at 900 K, and the second set's often at heavier doping and lower temperature too. Those values hang on the gap, and on giving electrons and holes the same relaxation time. HSE06 gives these bands a gap of 1.01 eV.", "The bands have a gap of 0.85 eV, against a gap of 0.86 eV without spin–orbit coupling.", "Within 0.3 eV of their bottom, the conduction bands have minima at the zone-boundary point k = (0.5, 0, 0) (one valley, shared by 2 bands), at Γ (one valley, 0.05 eV higher) and at the zone-boundary point k = (0, 0, 0.5) (one valley, in one spin–orbit branch, 0.19 eV higher). Here k is in the reciprocal axes of the conventional cell. Valleys with a barrier of under 15 meV between them count as one. Where the coupling parts the spins, a valley that is named for a point may lie beside it. Where two bands cross, the interpolation can make the crossing look like a valley.", "The sums count the calculated bands' states within 1.2 eV of the band edges, with BoltzTraP2's limit on the Fermi function's argument (fd._FD_XMAX) set to 60. For the second set, our script finds the mean squared velocity at each energy in bins of 0.005 meV, on up to eight randomly shifted k-meshes.", "BoltzTraP2 interpolated the bands from 495 k-points that symmetry leaves distinct, and misses further points near the edges by about 2 meV. The crystal's lattice planes lie up to 8.6 Å apart, so each k-point near a band edge was put on a line of 12 across the zone, at right angles to those planes. As a check, the sums were repeated with lines of half as many, and with a Fourier series that is smoother from one line to the next, each time with other random shifts. That changes the given tables of Seebeck coefficients and conductivities by 2% or less, with a coefficient's size taken as at least 86 μV/K and at most 500.", "The undoped values hang on the gap, and the coefficient above all on the assumption that electrons and holes have the same relaxation time. At 900 K the two sets disagree even in its sign, so the bands alone don't settle it. At 600 K they hold only for a perfect crystal, since a real one's defects can outnumber so few carriers. At 300 K so few carriers cross the gap that they aren't given.", "The highest power factor is sought among the dopings of 10¹⁷ to 10²¹ per cm³ that give the coefficient the carriers' own sign, and leave the Fermi level within 0.5 eV of the gap. At 600 and 900 K it is still rising at one of those limits.", "The remaining notes are on the crystal's structure and ground state.", "Spin–orbit coupling narrows the gap in r²SCAN little, if at all. In our tests on such compounds of Pb, Bi or Po, that gap was typically 20 to 30% narrower than HSE06's, which may itself be too wide."]}, "run_times": {"this_property": ["r²SCAN+SOC single point with band energies, 3 runs (12 atoms, 90 k-points): from 50 s (bands at 129 k-points) to 81 s (bands at 76 k-points) on 16 vCPUs, summing to 3.3 min.", "r²SCAN+SOC single point with band energies, 2 runs (12 atoms, 90 k-points, bands at 145 k-points): 2.0 to 3.0 min each on 16 vCPUs (Intel Xeon).", "BoltzTraP2, band interpolation and Boltzmann transport, 3 runs (12 atoms, 40 bands): from 48 s to 63 s (both of those: 495 irreducible k-points) on 4 vCPUs (Intel Xeon), summing to 2.9 min.", "BoltzTraP2, band interpolation and search for valleys (12 atoms, 40 bands, 211 irreducible k-points): 4 s on 4 vCPUs (AMD EPYC).", "Together these used 2.4 vCPU-hours."]}}